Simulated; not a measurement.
{"formula": "HfB2O5", "space_group": "P2_1/c", "property": "the elastic constants, and the bulk, shear and Young's moduli", "method": {"name": "small strains, starting from the crystal as relaxed in LAK", "program": "VASP 6.6.1", "run_in": "LAK", "as_run": ["VASP strained the relaxed crystal, in LAK."], "in_general": "The cell is strained slightly along each independent direction, its atoms are relaxed, and the elastic constants are read from the stresses, in the ground state's own method and magnetic order. The moduli are Hill's means for a dense polycrystal at 0 K. They say how a perfect crystal gives at first, and nothing of when it yields or breaks. Our DFT code, VASP or ABINIT gives the forces and stresses, and our own scripts fit the constants to them. Outside our DFT code they also relax the atoms, and they correct VASP's stress for its cutoff."}, "notes": ["VASP strained the relaxed crystal, in LAK."], "values": {"bulk_modulus_in_GPa": 240, "shear_modulus_in_GPa": 147, "Young's_modulus_in_GPa": 365}, "structure": {"cell": {"a": 4.408, "b": 6.938, "c": 9.006, "beta": 90.72}, "sites": [["Hf", "4e", 0.0014, 0.1129, 0.1707], ["B", "4e", 0.4652, 0.0865, 0.6662], ["B", "4e", 0.4723, 0.7297, 0.5764], ["O", "4e", 0.2136, 0.5896, 0.8205], ["O", "4e", 0.2315, 0.5979, 0.532], ["O", "4e", 0.3059, 0.1552, 0.808], ["O", "4e", 0.3295, 0.6045, 0.1505], ["O", "4e", 0.348, 0.2213, 0.5546]], "relaxed_in": "LAK", "starting_structure": "a calculated one from the Materials Project"}, "notes_on_the_results": {"notes": ["Elastic constants in GPa (atoms relaxed under strains of about 1%, x along a and y in the plane of a and b): C₁₁ = 421, C₁₂ = 144, C₁₃ = 109, C₂₂ = 468, C₂₃ = 160, C₃₃ = 462, C₄₄ = 158, C₅₅ = 138, C₆₆ = 131, C₁₅ = −25.7, C₂₅ = −0.8, C₃₅ = −25.7, C₄₆ = −9.8.", "A polycrystal, by Hill's mean: bulk modulus 240 GPa, shear modulus 147 GPa, Young's modulus 365 GPa, Poisson's ratio 0.25."]}, "run_times": {"this_calculation": ["The learned potential PET-OMat, finite-difference Hessian to precondition DFT's relaxation, 9 runs (32 atoms): 12 to 33 s each on 4 vCPUs (AMD EPYC), summing to 4.0 min.", "VASP, LAK relaxation in a fixed cell for the elastic constants, 9 runs (32 atoms, 72 k-points): from 7.5 min to 25 min (both of those: 3 steps) on 16 vCPUs (AMD EPYC), summing to 2.2 h.", "Together these used 36 vCPU-hours."]}}